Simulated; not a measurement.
{"formula": "Bi4Ti3O12", "space_group": "C2/m", "property": "band gap under pressure", "method": {"name": "r²SCAN, from cells of slightly less and more volume with the shape and atoms relaxed, at 0 K", "program": "dft", "known_error": "In our tests of r²SCAN on nine mostly stiff crystals without moments, the gap's dE/d ln V was on average 1.0 eV from the measured one and its dE/dP 7 meV per GPa, though a soft crystal's error per GPa can be many times that."}, "notes": ["The slopes leave out spin–orbit coupling, which can change them.", "The remaining notes are on the crystal's structure and ground state.", "With spin–orbit coupling a gap in r²SCAN is usually too narrow, so it needn't be nearer the real one than the gap without."], "values": {"gap_slope_with_pressure_meV_per_GPa": 26.0, "gap_slope_with_log_volume_eV": -2.08, "least_direct_gap_slope_with_log_volume_eV": -2.38, "hydrostatic_bulk_modulus_GPa": 79.9}, "structure": {"cell": {"a": 5.486, "b": 5.403, "c": 16.711, "beta": 96.93}, "sites": [["Bi", "4i", 0.2517, 0, 0.5765], ["Bi", "4i", 0.3687, 0, 0.8666], ["Ti", "2a", 0, 0, 0], ["Ti", "4i", 0.116, 0, 0.257], ["O", "4e", 0.25, 0.25, 0], ["O", "4h", 0, 0.25, 0.5], ["O", "4i", 0.0231, 0, 0.1193], ["O", "4i", 0.1422, 0, 0.3635], ["O", "8j", 0.1713, 0.2401, 0.7665]], "relaxed_in": "r²SCAN", "starting_structure": "a calculated one from the Alexandria database"}, "ground_state": {"method": "r²SCAN", "program": "dft", "energy_above_hull_meV_per_atom": 30, "band_gap_eV": 2.23, "band_gap_with_spin_orbit_eV": 1.91, "magnetic_order": "none"}, "notes_on_the_results": {"notes": ["With 2% less and more volume (steps of 0.02 in ln V), and the shape and atoms relaxed, the pressure changes by +1.72 and −1.47 GPa, which is a bulk modulus of 79.9 GPa. Each 1% of volume changes a by 0.28%, b by 0.21% and c by 0.45%, and the angles too.", "The r²SCAN gap changes by +42 meV when squeezed and by −41 meV when stretched, so dE/d ln V is −2.08 eV and dE/dP is 26.0 meV per GPa.", "The least direct gap changes by +47 meV when squeezed and by −48 meV when stretched, so its dE/d ln V is −2.38 eV and its dE/dP is 29.8 meV per GPa.", "The remaining notes are on the crystal's structure and ground state.", "The crystal lies 30 meV per atom above another structure of this formula, one from the Materials Project in space group Pc.", "Without spin–orbit coupling, a wide gap in r²SCAN of an oxide of Bi is typically within about 10% of the measured edge of absorption."]}, "run_times": {"this_property": ["r²SCAN relaxation in a fixed cell, 9 runs (19 atoms, 192 k-points): from 20 s (4 steps) to 51 s (9 steps) on 16 vCPUs (AMD EPYC), summing to 5.0 min.", "r²SCAN single point with band energies, 3 runs (19 atoms, bands at 48 k-points): from 7 s (36 k-points) to 10 s (48 k-points) on 16 vCPUs (AMD EPYC), summing to 25 s.", "Together these used 87 vCPU-minutes."]}}